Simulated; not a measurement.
{"formula": "Sr2Pt3InGe4", "space_group": "P-4m2", "property": "electric field gradients and quadrupole couplings", "method": {"name": "r²SCAN", "program": "dft", "known_error": "These runs use's own PAW data, which differ from the ground state's."}, "notes": ["The gradients are for atoms at rest. Vzz is the tensor's principal value of largest size. A coupling is the size of eQVzz/h, for the isotope's tabulated quadrupole moment Q (Stone, IAEA, INDC(NDS)-0833, 2021). A site's number counts its element's sites in the structure's order.", "Spin–orbit coupling is left out, which can move the gradients at and beside Pt and In. In our tests it moved some heavy elements' by next to nothing, and Bi's in Bi₂Se₃ by over half."], "caution": "Some of these results are doubtful; see the notes after them.", "structure": {"cell": {"a": 4.401, "c": 10.608}, "sites": [["Sr", "2g", 0, 0.5, 0.2586], ["Pt", "1a", 0, 0, 0], ["Pt", "2g", 0, 0.5, 0.6156], ["In", "1b", 0.5, 0.5, 0], ["Ge", "1c", 0.5, 0.5, 0.5], ["Ge", "1d", 0, 0, 0.5], ["Ge", "2g", 0, 0.5, 0.8508]], "relaxed_in": "r²SCAN", "starting_structure": "a calculated one from the Alexandria database"}, "values": {"sites": {"Sr": {"Vzz_1e21_V_per_m2": 2.25, "asymmetry": 0.72, "isotope": "87Sr", "quadrupole_coupling_size_MHz": 16.6, "highest_NQR_line_MHz": 2.65}, "Pt1": {"Vzz_1e21_V_per_m2": -5.63, "asymmetry": 0.0, "Vzz_axis": "along c"}, "Pt2": {"Vzz_1e21_V_per_m2": -5.17, "asymmetry": 0.23, "Vzz_axis": "along c (towards a neighbouring Ge)"}, "In": {"Vzz_1e21_V_per_m2": -7.46, "asymmetry": 0.0, "isotope": "115In", "quadrupole_coupling_size_MHz": 139, "highest_NQR_line_MHz": 23.2}, "Ge1": {"Vzz_1e21_V_per_m2": -6.49, "asymmetry": 0.0, "isotope": "73Ge", "quadrupole_coupling_size_MHz": 30.7, "highest_NQR_line_MHz": 5.12}, "Ge2": {"Vzz_1e21_V_per_m2": -5.12, "asymmetry": 0.0, "isotope": "73Ge", "quadrupole_coupling_size_MHz": 24.3, "highest_NQR_line_MHz": 4.04}, "Ge3": {"Vzz_1e21_V_per_m2": 0.36, "asymmetry": 0.52, "isotope": "73Ge", "quadrupole_coupling_size_MHz": 1.71, "highest_NQR_line_MHz": 0.278}}}, "ground_state": {"method": "r²SCAN", "program": "dft", "energy_above_hull_meV_per_atom": 36, "magnetic_order": "none"}, "notes_on_the_results": {"notes": ["By Löwdin's projections in the DFT code, Pt1's d orbitals hold 9.08 electrons, and dxy + dx²−y² − (dxz + dyz)/2 − dz² is +0.04, with z along the axis of Vzz; Pt2's d orbitals hold 8.96 electrons, and dxy + dx²−y² − (dxz + dyz)/2 − dz² is −0.07, with z along the axis of Vzz. These counts move charge from anions to cations, so they compare only between sites with like neighbours, and to about 0.03 electron. A positive imbalance makes Vzz more positive, but uneven p orbitals, which aren't counted, often outweigh it.", "The gradient at Pt1 and Pt2 is what is left of large parts that cancel.", "At Sr, In, Ge1, Ge2 and Ge3, a coarser mesh of k-points may change the gradient by up to a quarter, or by 0.04 × 10²¹ V/m² where it is small.", "We haven't compared a gradient at Pt1 and Pt2 with measurement, so the known error doesn't cover it."]}, "run_times": {"this_property": ["r²SCAN single point with electric field gradients (10 atoms, 1,960 k-points): 76 s on 4 vCPUs (Intel Xeon).", "r²SCAN single point with electric field gradients on a coarser k-mesh as a check (10 atoms, 968 k-points): 69 s on 4 vCPUs (Intel Xeon).", "r²SCAN single point (10 atoms, 432 k-points): 33 s on 4 vCPUs (AMD EPYC).", "Together these used 12 vCPU-minutes."]}}